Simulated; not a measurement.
{"formula": "Sc6GaSb2", "space_group": "P-62m", "property": "magnetic moments under pressure", "method": {"name": "r²SCAN, from cells of slightly less and more volume with the shape and atoms relaxed, at 0 K", "program": "dft", "known_error": "In our tests of r²SCAN on three strongly magnetic metals, the net moment's fall with pressure was within 12% of the measured one in two of them, but three times too small in YFe₂, and in 29 crystals whose d ln m/d ln V was 1 or more, another meta-GGA found no magnetic order in half, and typically differed by a factor of two in the rest."}, "notes": ["The values leave out spin–orbit coupling.", "The remaining notes are on the crystal's structure and ground state.", "r²SCAN can give a metal moments that are too large, or that the real one lacks, and can choose the wrong order."], "values": {"log_moment_slope_with_log_volume": 0.28, "hydrostatic_bulk_modulus_GPa": 75.2}, "structure": {"cell": {"a": 7.584, "c": 4.136}, "sites": [["Sc", "3f", 0.4038, 0, 0], ["Sc", "3g", 0.7598, 0, 0.5], ["Ga", "1a", 0, 0, 0], ["Sb", "2d", "1/3", "2/3", 0.5]], "relaxed_in": "r²SCAN", "starting_structure": "a calculated one from the Alexandria database"}, "ground_state": {"method": "r²SCAN", "program": "dft", "energy_above_hull_meV_per_atom": 0, "magnetic_order": "ferromagnetic"}, "notes_on_the_results": {"notes": ["With 2% less and more volume (steps of 0.02 in ln V), and the shape and atoms relaxed, in the same magnetic order, the pressure changes by +1.56 and −1.44 GPa, which is a bulk modulus of 75.2 GPa. Each 1% of volume changes a by 0.30% and c by 0.40%.", "The integral of the spin density's size, which is 0.71 μB per atom, changes by −0.60% when squeezed and by +0.53% when stretched, so d ln m/d ln V is 0.28. The net moment changes by −0.027 and +0.022 μB per formula unit."]}, "run_times": {"this_property": ["r²SCAN relaxation in a fixed cell, 5 runs (9 atoms, 588 k-points, spin-polarised): from 26 s (1 step) to 49 s (3 steps) on 16 vCPUs (AMD EPYC), summing to 3.1 min."]}}